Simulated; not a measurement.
{"formula": "AuIn", "space_group": "P6_3/mmc", "property": "plasma frequency and Fermi velocity", "method": {"name": "r²SCAN", "program": "The DFT code and BoltzTraP2 26.3.1", "known_error": "In our tests on 28 metals, its plasma frequencies missed the measured ones by 13% in the median and were mostly too high, most of all in the magnets Fe and FeSn, at 1.7 and 2.6 times the measured."}, "notes": ["BoltzTraP2 interpolated the bands from 189 irreducible k-points. The sums over the Fermi surface are at 300 K, without spin–orbit coupling. The plasma frequency is Drude's, unscreened. All electrons are taken to have one mean free path λ, which isn't calculated. Correlations that make electrons heavier are left out."], "values": {"plasma_frequency_eV": 7.94, "rms_fermi_velocity_1e5_m_per_s": 11.6, "resistivity_times_mean_free_path_1e-16_ohm_m2": 9.4, "lowest_plasma_frequency_eV": 7.73, "highest_plasma_frequency_eV": 8.04, "resistivity_times_mean_free_path_along_best_axis_1e-16_ohm_m2": 9.21, "resistivity_times_mean_free_path_along_worst_axis_1e-16_ohm_m2": 9.49}, "structure": {"cell": {"a": 4.28, "c": 5.634}, "sites": [["Au", "2a", 0, 0, 0], ["In", "2c", "1/3", "2/3", 0.25]], "relaxed_in": "r²SCAN", "starting_structure": "a calculated one, made by putting other elements into a structure from the Materials Project or the Crystallography Open Database and relaxing it with the learned potential PET-OMat"}, "ground_state": {"method": "r²SCAN", "program": "dft", "energy_above_hull_meV_per_atom": 0, "magnetic_order": "none"}, "notes_on_the_results": {"notes": ["The plasma frequency is 8.04 eV in the ab plane and 7.73 along c, with a root mean square of 7.94. On their own k-mesh, these sums have 0.40 states per eV and atom at the Fermi level.", "The resistivity times λ is 9.49 × 10⁻¹⁶ Ω m² in the ab plane and 9.21 along c, with a harmonic mean of 9.40."]}, "run_times": {"this_property": ["r²SCAN single point with band energies, 3 runs (4 atoms, 567 k-points): from 14 s (bands at 320 k-points) to 16 s (bands at 80 k-points) on 4 vCPUs (Intel Xeon), summing to 45 s.", "BoltzTraP2, band interpolation and Boltzmann transport, 2 runs (4 atoms, 4 bands): 12 s (80 irreducible k-points) and 17 s (189 irreducible k-points) on 4 vCPUs (Intel Xeon).", "Together these used 4.9 vCPU-minutes."]}}